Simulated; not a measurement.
{"formula": "YAsSe4", "space_group": "P-1", "property": "refractive index and optical absorption", "method": {"name": "r²SCAN+rVV10 by independent particles, moved to HSE06's gap, without excitons, local fields, phonons or spin–orbit coupling", "program": "dft", "known_error": "In our tests on 54 crystals with direct gaps over 1.2 eV, it missed the refractive index measured below the gap by 3% on average, while Abbe numbers were about a quarter too high, and absorption near the edge was often only half the measured."}, "notes": ["Local fields would lower the index and the absorption most for light polarised perpendicular to its layers. In our tests on four layered semiconductors, that index less the one within the layers was 0.2 to 0.6 too high, so a large birefringence may be half the real one, and a small one many times too small or of the wrong sign.", "The onsets share the error of HSE06's gap. In our tests on 150 semiconductors to which it gave 1 to 4 eV, HSE06 missed the measured gap by 0.3 eV on average, and was up to about 1 eV too narrow in ionic ones."], "caution": "Some of these results are doubtful; see the notes after them.", "structure": {"cell": {"a": 6.843, "b": 6.978, "c": 7.058, "alpha": 83.64, "beta": 88.18, "gamma": 80.56}, "sites": [["Y", "2i", 0.2062, 0.1982, 0.0683], ["As", "2i", 0.3092, 0.7707, 0.7927], ["Se", "2i", 0.0672, 0.0501, 0.7336], ["Se", "2i", 0.1104, 0.5332, 0.7601], ["Se", "2i", 0.412, 0.2591, 0.3959], ["Se", "2i", 0.4028, 0.772, 0.1101]], "relaxed_in": "r²SCAN+rVV10", "starting_structure": "a calculated one from the Alexandria database"}, "values": {"refractive_index_at_long_wavelengths": 2.72, "electronic_permittivity": 7.4, "refractive_index_at_589_nm": 3.17, "refractive_index_at_589_nm_by_polarisation": {"at 29° from c": 2.91, "at 34° from b": 3.27, "at 22° from a": 3.32}, "birefringence_at_long_wavelengths": 0.299, "birefringence_at_589_nm": 0.416, "abbe_number": null, "onset_of_direct_absorption_at_1_per_μm_eV": 1.69, "onset_above_band_gap_eV": 0.37, "onset_of_direct_absorption_at_10_per_μm_eV": 2.37, "direct_absorption_at_589_nm_per_μm": 5.6, "efficiency_of_an_ideal_solar_cell_0.5_μm_thick_by_direct_absorption_percent": 24.2}, "ground_state": {"method": "r²SCAN+rVV10", "program": "dft", "energy_above_hull_meV_per_atom": 97, "magnetic_order": "none"}, "notes_on_the_results": {"notes": ["Every transition is moved up by 0.52 eV, which makes the least direct gap 1.39 eV, as in HSE06. The band gap in HSE06 is 1.33 eV, and without phonons nothing is absorbed between the two.", "The transition across r²SCAN+rVV10's least direct gap, at Γ, is forbidden or nearly so: its Kane energy 2|p|²/m is under 0.01 eV. The first transition at that point whose mean Kane energy is 1 eV or more lies 1.00 eV higher.", "Direct absorption that is under 1 per μm, but can still matter in a thick piece, begins at the least direct gap of 1.39 eV.", "Some polarisation reaches 1 per μm at 1.46 eV, and at 1.95 eV all of them do, a spread of 0.49 eV. The first polarisation lies at 48° from b and the last at 34° from c, 78° apart. In between, the strongest absorption falls back to 1.7 per μm, at 1.69 eV.", "Up to 8 eV, the mean ε₂, smoothed by 0.1 eV, has peaks of 4.7 at 2.9 eV and 12 at 6.3 eV.", "Light of 589 nm lies above the direct gap, so the index there is the real part of a complex one, which we haven't tested and which can change fast with the wavelength. The mean index rises by 0.0770 from 656 to 486 nm, for an Abbe number of 28.2, which doesn't count, since the crystal absorbs at or near those wavelengths.", "Sunlight (AM1.5G) offers 35.3 mA/cm² above the band gap of 1.33 eV, of which a film 500 nm thick on a mirror, with no reflection at its front, absorbs 25.6 by direct transitions. With only the radiative loss of a perfect absorber with that gap, a film's efficiency would be 24.2%.", "The remaining notes are on the crystal's structure and ground state.", "At its size, the gap in r²SCAN+rVV10 is typically 20 to 40% too narrow, by our tests, and can be under half the real one."]}, "run_times": {"this_property": ["HSE06 single point with band energies (12 atoms, 48 k-points, bands at 3 k-points): 32 s on 32 vCPUs (AMD EPYC).", "r²SCAN+rVV10 single point with independent-particle optics (12 atoms, 120 k-points, 60-point k-mesh for the optics, 160 bands, k·p interpolation between the k-points): 40 s on 16 vCPUs (AMD EPYC).", "r²SCAN+rVV10 single point with independent-particle optics (12 atoms, 120 k-points, 1 k-point for the optics, 29 empty bands): 28 s on 16 vCPUs (AMD EPYC).", "Together these used 35 vCPU-minutes."]}}